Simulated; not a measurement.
{"formula": "Sr2CuIO6", "space_group": "I4/m", "property": "magnetic ground state among collinear orders", "method": {"name": "r²SCAN", "program": "dft", "known_error": "On oxides and halides that come out as metals without a U in our tests, it told rightly whether a magnet has a net moment or is an antiferromagnet in 25 of 44, and gave moments to 32 of 38 that have no magnetic order. Its competing phases and elements may have used any of our builds. Put on one zero, their energies agreed within 0.13 meV per atom in nine of ten, but about one magnetic run in fifty ended in another state."}, "notes": ["The moments are spins alone, and a site's is that within a sphere whose radius is about 0.4 of its atom's shortest bond.", "The values with spin–orbit coupling rest on a further run, with no atom moved and the spins started along c. All the others leave it out.", "Without a U, r²SCAN can turn an insulating oxide or halide with moments into a metal.", "r²SCAN can give a metal moments that are too large, or that the real one lacks, and can choose the wrong order."], "caution": "Some of these results are doubtful; see the notes after them.", "values": {"magnetic_order": "ferromagnetic", "kind_of_order_is_decided_in_this_method": false, "net_moment_μB_per_formula_unit": 0.1, "magnetisation_T": 0.009, "site_moments_μB": {"Cu": 0.11}, "spin_polarisation_at_fermi_level_percent": -71, "with_spin_orbit": {"net_spin_moment_μB_per_formula_unit": 0.1}, "without_it_on_the_same_k_points": {"net_spin_moment_μB_per_formula_unit": 0.1}, "list_of_orders": [{"order": "parallel spins", "energy_meV_per_magnetic_atom": 0}, {"order": "no moments", "energy_meV_per_magnetic_atom": 6.6}]}, "structure": {"cell": {"a": 5.593, "c": 8.221}, "sites": [["Sr", "4d", 0, 0.5, 0.25], ["Cu", "2a", 0, 0, 0], ["I", "2b", 0, 0, 0.5], ["O", "4e", 0, 0, 0.2648], ["O", "8h", 0.2172, 0.3019, 0]], "relaxed_in": "r²SCAN", "starting_structure": "a calculated one from the Open Quantum Materials Database"}, "ground_state": {"method": "r²SCAN", "program": "dft", "energy_above_hull_meV_per_atom": 73}, "notes_on_the_results": {"notes": ["By their coarse meshes of k-points, the list's energies can be several meV off.", "The polarisation is averaged over about 0.1 eV, and is negative since it favours the minority spin.", "The magnetic order is undecided, since no order with opposed spins was tried. The values are for parallel spins.", "This is the lowest state found from two collinear starts. The list's distances and energies, per Cu, are from rougher runs with fewer k-points, on the structure relaxed from parallel spins. With the two compared states relaxed and with the full k-points, the best other state lies 3.9 meV per Cu higher."]}}